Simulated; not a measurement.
{"formula": "SrSe3", "space_group": "P2_1", "property": "band gap", "method": {"name": "HSE06, without phonons or spin–orbit coupling, but for the values that name the coupling", "program": "dft", "known_error": "In our tests on 150 semiconductors to which it gave 1 to 4 eV, HSE06 missed the measured gap by 0.3 eV on average, and was up to about 1 eV too narrow in ionic ones."}, "notes": ["HSE06's band edges were sought on its k-mesh, at points where the ground state's bands lie at or near their edges, and where its own levels pointed to a narrower gap. So a place that symmetry doesn't fix is usually taken from those bands, and is only rough.", "In our tests on 16 gaps under 4 eV, HSE06 with the coupling was 0.2 eV narrower than measured on average, and it can be 1 eV narrower in an ionic crystal.", "Coordinates of k are in the reciprocal axes of the conventional cell."], "structure": {"cell": {"a": 5.739, "b": 5.745, "c": 7.279, "beta": 108.02}, "sites": [["Sr", "2a", 0.1733, 0, 0.35], ["Se", "2a", 0.2617, 0.4942, 0.4906], ["Se", "2a", 0.2699, 0.3081, 0.0061], ["Se", "2a", 0.4873, 0.1462, 0.7989]], "relaxed_in": "r²SCAN+rVV10", "starting_structure": "a calculated one from the Alexandria database"}, "values": {"band_gap_eV": 1.61, "gap_type": "indirect", "valence_top_at": "near k = (0.52, 0.36, −0.17)", "conduction_bottom_at": "near k = (0.12, 0.01, 0.27)", "least_direct_gap_eV": 1.87, "least_direct_gap_at": "near k = (0.1, 0.01, 0.27)", "band_gap_with_spin_orbit_eV": 1.54}, "ground_state": {"method": "r²SCAN+rVV10", "program": "dft", "energy_above_hull_meV_per_atom": 91, "band_gap_eV": 1.18, "magnetic_order": "none"}, "notes_on_the_results": {"notes": ["The gap with spin–orbit coupling is HSE06's, less the 0.07 eV that the coupling takes from the gap in r²SCAN on this structure.", "The remaining notes are on the crystal's structure and ground state.", "Another structure of this formula, one built by analogy with a form of BaSe₃, in space group P-42_1m, lies 59 meV per atom below the crystal."]}, "run_times": {"this_property": ["HSE06 single point with band energies (8 atoms, 80 k-points, bands at 9 k-points): 21 s on 16 vCPUs (AMD EPYC).", "r²SCAN single point, 2 runs (8 atoms): 6 s (40 k-points) and 27 s (160 k-points) on 4 vCPUs.", "r²SCAN single point with band energies, 4 runs (8 atoms, 40 k-points): from 7 s (bands at 10 k-points) to 20 s (bands at 115 k-points) on 4 vCPUs (AMD EPYC), summing to 44 s.", "r²SCAN+SOC single point with band energies (8 atoms, 40 k-points, with a search for the band edges over many further k-points): 49 s on 16 vCPUs (Intel Xeon).", "Together these used 24 vCPU-minutes.", "Of these, the runs added for a study of the band edges with spin–orbit coupling (methods run: r²SCAN, r²SCAN+SOC) used 18 vCPU-minutes.", "A calculation may also rest on runs that weren't added for it."]}}